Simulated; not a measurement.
{"property": "core-level binding energies and their shifts (XPS)", "surface": "α-cristobalite SiO₂(101) with 4.9 single silanols per nm²", "species": "BuNH2 (butylamine), adsorbed whole. No atom of it is within bonding distance of the surface. It donates 1 hydrogen bond and accepts 1 hydrogen bond.", "structure_from": "r²SCAN+rVV10 in our DFT code relaxed it, after a search with a learned potential. It's the lowest structure found in which the adsorbate stays whole, and its reactions, which may lead lower, weren't searched for. In that functional it lies at -1.05 eV from the clean slab and the free adsorbate.", "series": ["Core levels after adsorption of ammonia and the primary amines, RNH2, on α-cristobalite SiO₂(101) with 4.9 single silanols per nm², changing the group R", "Core levels after adsorption of butyl compounds, BuX, on α-cristobalite SiO₂(101) with 4.9 single silanols per nm², changing the head group X", "Core levels after adsorption of BuNH2 on hydroxylated crystalline oxides, changing the oxide", "Core levels after adsorption of BuNH2 on the metals, nitrides and oxides that meet in selective deposition, changing the surface"], "slab": "The slab was cut from the bulk crystal, with two sheets of tetrahedra. Its lowest layers are held at the bulk's places, and their cut bonds are capped with H. Its top was annealed with the learned potential PET-MAD-S 1.6, and r²SCAN+rVV10 then chose among several forms. Here its cell has 64 O, 32 Si, 27 H, 4 C and N in all, on 1.63 nm², which makes 0.61 of the added species per nm².", "definition": "A binding energy is the energy that takes one electron out of that atom's core shell, with the other electrons relaxed and the nuclei held, as in the main line of an X-ray photoelectron spectrum (XPS). It counts from the clean face's vacuum level, with the substrate's own lines held where they are on the clean face, as spectra are aligned in practice. A measured spectrum counts from the sample's Fermi level, and so lies several eV lower, so it's the distances between the lines here, the substrate's included, that compare with one. A shift is this line less the other, so that a positive one is a higher binding energy. Its initial-state part is the change in the depth of the shell's Kohn–Sham level without a hole, and its final-state part is the rest, which is negative where the hole is better screened. Satellites, multiplets and vibrations are left out.", "method": "Plane-wave PAW DFT in VASP 6.6.1, in r²SCAN, HSE06 and PBEsol, all on that one structure, with a cutoff of 450 eV, real-space projectors, Gaussian smearing of 0.05 eV, the Γ point, and the Coulomb kernel cut off across the vacuum. The PAW files are O, Si_GW, H, C and N_GW. Each energy is the difference of two self-consistent total energies, with and without the hole (ΔSCF). The hole is spherical and has no spin, and the rest of the core is frozen. The runs have no spin. The electron leaves the slab. Our own classical correction turns the thin slab, with a hole in every cell, into a thick solid with one hole. It treats the hole as a charge in a layered dielectric (after Komsa and Pasquarello, Phys. Rev. Lett. 110, 095505, 2013), whose permittivity is the slab's own answer to a field in r²SCAN. With a hole the bands' fillings are held, with few or no empty bands, so VASP's warnings of too few bands and of their order are expected. The energy is minimised until a step gains under 3 meV, or for at most 16 steps (twice, if those still gain over 30), in PBEsol from the ground state's orbitals, and then in each other functional from the last one's. That aims at the state which grows out of the ground state, though where the hole pulls an empty level down, electrons can drift into it. Charges are Bader's, from critic2, and count the hole's own. They're only a rough guide to a shift, since a hole makes its atom's basin swell, and the border between two atoms of one element moves easily. So a species' gain of Bader electrons overstates what the hole draws from the slab, most of all where its atom is bonded to the surface. A bond here is a distance within about 0.4 Å of the sum of two covalent radii.", "scale": "The calculation gives only differences, so each functional is made to match one measured line of each element, which no shift depends on: N 1s at 405.52 eV in NH3 gas (as given by Jana and Herbert, 2023); C 1s at 290.84 eV in CH4 gas (as given by Wang and Chong, 2025); O 1s at 539.9 eV in H2O gas (as given by Ozaki et al., 2016); Si 2p3/2 at 107.1 eV in SiH4 gas (our estimate from the 107.3 eV that Ozaki et al., 2016 give for Si 2p, which we take for the doublet's centre).", "known_errors": "Our lab check was on OH, water and small molecules on oxides, half of them on TiO₂. r²SCAN missed 14 measured shifts between two lines of one element in one sample by 0.30 eV on average, or 11% of their mean size (HSE06 by 0.31 eV and PBEsol by 0.29 eV), and by 1.1 at most, and had the right sign in 14 of the 14 of 0.2 eV or more. It missed 4 distances between lines of unlike elements by 0.34 eV on average, or 0.16% (HSE06 by 0.26 eV and PBEsol by 0.53 eV), and by 0.5 at most. That met our own marks. It had no case like this one, with such a species on this sort of substrate, so these values' errors may be larger. On the molecules by which we chose the PAW files, r²SCAN's shifts differed on average from those of all-electron PySCF, whose whole core relaxes, by 0.04 eV for N (1%; 8 molecules; 0.02 eV in the final-state part alone), 0.05 eV for C (1%; 10 molecules; 0.03 eV in the final-state part alone), 0.03 eV for O (2%; 8 molecules; 0.05 eV in the final-state part alone) and 0.18 eV for Si (7%; 6 molecules; 0.11 eV in the final-state part alone). In tests on a few insulators and semiconductors, a line moved by 0.03 eV on average and 0.16 at most with the holes twice as far apart, at the same coverage (21 holes, in PBEsol); by 0.03 eV on average and 0.10 at most with a thicker slab (9 holes, in PBEsol); by 0.01 eV on average and 0.08 at most with a finer k-mesh (15 holes, in PBEsol); by 0.03 eV on average and 0.13 at most with a cutoff of 600 eV and exact projectors (9 holes, in r²SCAN). Between our thin slabs of one compound, the distance of the substrate's own lines from each other varies by up to about 0.4 eV (0.7 in SrTiO₃). No shift of a surface species from a free molecule was checked against measurements, and such a one also has the error of the face's vacuum level. The lines are for this coverage, and include the field of the species in the other cells. In three PBEsol tests outside metals, a quarter of the coverage moved a line by 0.14 to 0.37 eV, or 14 to 27% of the species' change to the vacuum level. A line also depends on its structure: bonds 0.02 Å shorter moved one molecule's Hf 4f by 0.22 eV.", "substrate": {"about": "Its own lines are of a hole on one atom near the clean slab's middle, which is only 4 Å under its outermost atoms, moved by their initial-state shifts to the mean of that element's atoms there.", "binding_energy_eV": {"Si 2p3/2": {"r²SCAN": 108.64, "HSE06": 108.69, "PBEsol": 108.4}, "O 1s": {"r²SCAN": 537.97, "HSE06": 537.95, "PBEsol": 537.94}}, "electronic_permittivity_in_the_slab's_middle_in_r²SCAN": 2.2, "change_of_the_vacuum_level_from_the_clean_face's_in_r²SCAN_eV": -0.41}, "lines": [{"line": "N 1s", "atom": "N1", "which_is": "N in BuNH2 (which has no bond to the surface), bonded to 2 H and C", "atoms_like_it_with_itself": 1, "bond_lengths_ang": {"H": [1.02, 1.02], "C": [1.48]}, "hydrogen_bonds": ["accepted from O, 1.50 Å from the H", "donated to O, 2.24 Å from the H"], "height_over_the_clean_face's_outermost_heavy_atom_ang": 1.4, "binding_energy_eV": {"r²SCAN": 405.33, "HSE06": 405.35, "PBEsol": 405.35}, "shifts": [{"from": "free BuNH2's N bonded to 2 H and C", "eV": {"r²SCAN": 0.58, "HSE06": 0.57, "PBEsol": 0.55}, "initial-state_part_in_r²SCAN_eV": 1.54, "final-state_part_in_r²SCAN_eV": -0.96}], "in_r²SCAN": {"bader_charge_without_and_with_the_hole_e": [-1.2, -1.23], "species'_gain_of_bader_electrons_with_the_hole": 0.14, "correction_for_the_hole's_images_already_included_eV": 2.21}}, {"line": "C 1s", "atom": "C2", "which_is": "C in BuNH2 (which has no bond to the surface), bonded to 2 H, N and C", "atoms_like_it_with_itself": 1, "bond_lengths_ang": {"H": [1.09, 1.1], "N": [1.48], "C": [1.52]}, "height_over_the_clean_face's_outermost_heavy_atom_ang": 1.4, "binding_energy_eV": {"r²SCAN": 291.32, "HSE06": 291.35, "PBEsol": 291.31}, "shifts": [{"from": "free BuNH2's C bonded to 2 H, N and C", "eV": {"r²SCAN": 0.05, "HSE06": 0.06, "PBEsol": 0.0}, "initial-state_part_in_r²SCAN_eV": 0.81, "final-state_part_in_r²SCAN_eV": -0.76}], "in_r²SCAN": {"bader_charge_without_and_with_the_hole_e": [0.34, -0.75], "species'_gain_of_bader_electrons_with_the_hole": 0.08, "correction_for_the_hole's_images_already_included_eV": 2.22}}, {"line": "C 1s", "atom": "C3", "which_is": "C in BuNH2 (which has no bond to the surface), bonded to 2 H and 2 C", "atoms_like_it_with_itself": 2, "bond_lengths_ang": {"H": [1.09, 1.1], "C": [1.52, 1.52]}, "height_over_the_clean_face's_outermost_heavy_atom_ang": 1.8, "binding_energy_eV": {"r²SCAN": 290.23, "HSE06": 290.24, "PBEsol": 290.24}, "shifts": [{"from": "free BuNH2's C bonded to 2 H and 2 C (the one at 290.58 eV in r²SCAN, 1.52 and 1.52 Å from its heavy neighbours)", "eV": {"HSE06": -0.36, "PBEsol": -0.4}, "initial-state_part_in_r²SCAN_eV": 0.31, "final-state_part_in_r²SCAN_eV": -0.66}], "in_r²SCAN": {"bader_charge_without_and_with_the_hole_e": [0.07, -1.07], "species'_gain_of_bader_electrons_with_the_hole": 0.05, "range_of_the_like_atoms'_initial-state_shifts_from_this_one_eV": [0.0, 0.13], "correction_for_the_hole's_images_already_included_eV": 2.27}}, {"line": "C 1s", "atom": "C4", "which_is": "C in BuNH2 (which has no bond to the surface), bonded to 3 H and C", "atoms_like_it_with_itself": 1, "bond_lengths_ang": {"H": [1.09, 1.09, 1.09], "C": [1.52]}, "height_over_the_clean_face's_outermost_heavy_atom_ang": 2.4, "binding_energy_eV": {"r²SCAN": 290.25, "HSE06": 290.26, "PBEsol": 290.24}, "shifts": [{"from": "free BuNH2's C bonded to 3 H and C", "eV": {"r²SCAN": -0.3, "HSE06": -0.3, "PBEsol": -0.34}, "initial-state_part_in_r²SCAN_eV": 0.31, "final-state_part_in_r²SCAN_eV": -0.61}], "in_r²SCAN": {"bader_charge_without_and_with_the_hole_e": [0.0, -1.11], "species'_gain_of_bader_electrons_with_the_hole": 0.04, "correction_for_the_hole's_images_already_included_eV": 2.32}}], "agreement_of_the_functionals": {"shifts_whose_sign_they_agree_on": 3, "shifts_whose_sign_they_disagree_on": 0, "other_shifts_within_0.1_eV_of_zero_in_one_or_more": 1, "their_mean_span": "0.04 eV, or 13% of the shifts' mean size"}, "structure": {"about": "In Å, with z along the outward normal. The atoms with lines are numbered, and the rest of the species and the slab's nearest atoms follow.", "cell_ang": [[12.857, 0.0, 0.0], [-2.052, 12.692, 0.0], [0.0, 0.0, 22.0]], "atoms": ["N1 0.00 0.00 0.00", "C2 1.02 1.07 -0.05", "C3 1.44 3.52 0.40", "C4 0.90 4.81 0.99", "C 0.48 2.35 0.57", "H -0.04 5.10 0.52", "H 0.71 4.71 2.06", "H 1.61 5.63 0.86", "H 1.63 3.66 -0.67", "H 2.41 3.28 0.84", "H -0.48 2.59 0.11", "H 0.29 2.18 1.64", "H 1.26 1.24 -1.10", "H 1.95 0.76 0.45", "H 0.38 -0.87 -0.37", "H -0.26 -0.18 0.96", "H -1.16 0.48 -0.82", "O 1.94 -2.16 -1.34", "O -1.96 0.84 -1.44", "O 3.97 3.93 -1.78", "O -0.39 2.64 -2.74", "H 1.02 7.11 -1.38", "H -1.97 -1.57 -1.62", "H 1.74 -3.10 -1.30", "O 0.75 -0.67 -3.17", "O 2.14 2.86 -3.41", "O -1.69 -2.48 -1.73", "O 0.12 7.10 -1.73", "Si 2.10 -1.50 -2.82", "O 0.75 5.01 -3.29", "H 3.73 6.34 -1.31", "O 3.34 -0.47 -2.76", "Si 0.65 3.45 -3.68", "Si -1.65 1.62 -2.81", "Si 3.69 3.23 -3.23", "O 3.39 7.24 -1.43", "H 4.89 3.90 -1.47"]}, "run_times": ["the ground state of a slab in VASP, in PBEsol and then r²SCAN and then HSE06, with its answer to a field (128 atoms): 1,172 s on 16 vCPUs (AMD EPYC).", "a core hole of a slab in VASP, in PBEsol and then r²SCAN and then HSE06, 4 runs (128 atoms): 724 to 863 s each on 16 vCPUs (AMD EPYC, Intel Xeon)."]}